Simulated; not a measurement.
{"formula": "Ba8Ag2In3", "space_group": "Cmmm", "property": "plasma frequency and Fermi velocity", "method": {"name": "r²SCAN", "program": "The DFT code and BoltzTraP2 26.3.1", "known_error": "In our tests on 28 metals, its plasma frequencies missed the measured ones by 13% in the median and were mostly too high, most of all in the magnets Fe and FeSn, at 1.7 and 2.6 times the measured."}, "notes": ["BoltzTraP2 interpolated the bands from 1165 irreducible k-points. The sums over the Fermi surface are at 300 K, without spin–orbit coupling. The plasma frequency is Drude's, unscreened. All electrons are taken to have one mean free path λ, which isn't calculated. Correlations that make electrons heavier are left out.", "These are the figures of the magnetic order that is given, and can change much with that order."], "caution": "The crystal's structure or ground state is in some doubt; see the notes after the results.", "values": {"plasma_frequency_eV": 1.98, "rms_fermi_velocity_1e5_m_per_s": 2.76, "resistivity_times_mean_free_path_1e-16_ohm_m2": 37.7, "lowest_plasma_frequency_eV": 1.61, "highest_plasma_frequency_eV": 2.13, "resistivity_times_mean_free_path_along_best_axis_1e-16_ohm_m2": 32.1, "resistivity_times_mean_free_path_along_worst_axis_1e-16_ohm_m2": 52.8, "spin_polarisation_of_current_percent": 13}, "structure": {"cell": {"a": 11.704, "b": 17.11, "c": 5.819}, "sites": [["Ba", "4i", 0, 0.1227, 0], ["Ba", "4i", 0, 0.372, 0], ["Ba", "8q", 0.2464, 0.3744, 0.5], ["Ag", "4j", 0, 0.2473, 0.5], ["In", "2c", 0.5, 0, 0.5], ["In", "4g", 0.2541, 0, 0]], "relaxed_in": "r²SCAN", "starting_structure": "a calculated one from the Alexandria database"}, "ground_state": {"method": "r²SCAN", "program": "dft", "energy_above_hull_meV_per_atom": 77, "magnetic_order": "ferromagnetic", "kind_of_order_is_decided_in_this_method": false}, "notes_on_the_results": {"notes": ["The plasma frequency is 2.13 eV along a, 2.13 along c and 1.61 along b, with a root mean square of 1.98.", "The resistivity times λ is 32.1 × 10⁻¹⁶ Ω m² along a, 34.0 along c and 52.8 along b, with a harmonic mean of 37.7.", "The mean plasma frequency is 1.49 eV for the majority spin and 1.30 eV for the minority spin, which add in squares. In these sums the two spins have 0.53 and 0.35 states per eV and atom, with root-mean-square velocities of 2.67 and 2.89 × 10⁵ m/s. With one relaxation time, the current's spin polarisation is 13%, in favour of the majority spin.", "The remaining notes are on the crystal's structure and ground state.", "DFT often gives a metal weak moments that the real one lacks, so this one's may not be real."]}, "run_times": {"this_property": ["r²SCAN single point with band energies, 10 runs (13 atoms, 144 k-points, spin-polarised): from 42 s (bands at 176 k-points) to 3.6 min (bands at 432 k-points) on 16 vCPUs, summing to 18 min.", "BoltzTraP2, band interpolation and Boltzmann transport, 5 runs (13 atoms, 19 bands): from 2 s (30 irreducible k-points) to 11 s (1,165 irreducible k-points) on 4 vCPUs (AMD EPYC), summing to 25 s.", "Together these used 4.7 vCPU-hours."]}}